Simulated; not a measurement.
{"formula": "LaTa3O9", "space_group": "Pnma", "property": "point defect", "of": {"defect": "Mg on La's site"}, "method": {"name": "r²SCAN supercell at one k-point, searched from several starting structures in PBEsol, corrected for its size, and set against HSE06's band edges", "program": "VASP 6.6.1, with our DFT code for the band edges and the permittivity, and pydefect 0.10.1 for the correction", "known_error": "Twenty-four acceptors' levels were 0.26 eV from measured ones on average, and mostly too deep, and localised holes were up to 0.8 eV too deep; formation energies were 0.5 eV off for Schottky and Frenkel pairs, nearly all in halides, and a like calculation of neutral oxygen vacancies was 0.8 eV off."}, "notes": ["Charges from +3 to −1 were calculated, in a supercell of 104 atoms whose images lie 10.1 Å apart. There, at one mean-value k-point, away from Γ, VASP relaxed 14 defect structures with PBEsol, and then, with r²SCAN, the best at each charge that the defect held. A relaxation stops, often at its first step in the second functional, once it is predicted to gain under 4 meV more in the first or 8 meV in the second, and that gain is counted. One that runs out of steps may have up to 50 meV left. The size correction (after Kumagai and Oba) uses a static permittivity taken as 30 to over 200 by axis. In our DFT code's perturbation theory with r²SCAN a polar vibration is too near zero in frequency to fix the permittivity, and that vibration is taken as real and very soft.", "This Mg has no valence electron left to give once the defect's charge is −1, so at +1 the further holes are on the host's atoms. Only the nearest neighbours are listed, so longer bonds may be left out. In such a compound of Ta, HSE06's gap may be too wide as well as too narrow, and the levels' depths err with it. The edges' error also passes into the formation energies of charged states, and of those with a shallow or localised carrier.", "The remaining notes are on the crystal's structure and ground state.", "In a wide-gap oxide of Ti, V, Nb, Ta, Mo or W, the gap in r²SCAN is typically 0 to 15% below the measured edge of absorption, by our tests."], "caution": "Some of these results are doubtful; see the notes after them.", "structure": {"cell": {"a": 6.589, "b": 7.685, "c": 12.528}, "sites": [["La", "4c", 0.0486, 0.25, 0.5231], ["Ta", "4a", 0, 0, 0], ["Ta", "8d", 0.2188, 0.0022, 0.2836], ["O", "4c", 0.1918, 0.25, 0.3186], ["O", "4c", 0.2938, 0.25, 0.7959], ["O", "4c", 0.4364, 0.25, 0.5204], ["O", "8d", 0.0271, 0.0327, 0.1565], ["O", "8d", 0.0899, 0.017, 0.6657], ["O", "8d", 0.2165, 0.5278, 0.4568]], "relaxed_in": "r²SCAN", "starting_structure": "a measured one from the Crystallography Open Database"}, "values": {"host_band_gap_eV": 4.29, "stable_charges": [1, 0, -1], "further_charges_may_be_stable": true, "transition_levels": [{"charges": "+1/0", "above_valence_band_eV": null, "below_conduction_band_eV": null}, {"charges": "0/-1", "above_valence_band_eV": null, "below_conduction_band_eV": null}], "formation_energy_with_fermi_level_at_valence_band_top_eV": {"+1": 2.38, "0": null, "-1": 3.71}, "formation_energy_with_fermi_level_in_mid_gap_eV": 1.56, "growth_for_these_energies": {"favours_the_defect": "most", "chemical_potentials_from_elements_at_0_K_eV": {"Mg": -5.26, "La": -8.62}, "in_equilibrium_with": ["O₂ gas at 1000 K and 1 bar", "solid LaTa₇O₁₉ from the Materials Project", "solid MgTa₂O₆ from the Materials Project"]}, "unpaired_electrons": {"+1": 0, "0": 1, "-1": 0}}, "ground_state": {"method": "r²SCAN", "program": "our DFT code", "energy_above_hull_meV_per_atom": 0, "magnetic_order": "none"}, "notes_on_the_results": {"notes": ["Aligned by the mean electrostatic potential, HSE06's valence-band top lies 0.69 eV below r²SCAN's, and its conduction-band bottom 0.33 eV above r²SCAN's, whose gap is 3.28 eV with the supercell's settings. These values leave out spin–orbit coupling, which narrows the ground state's gap by 0.03 eV. Unless it is said below, a deep level stays put while those edges move, so its depth changes by that edge's shift.", "At a charge of −1, it has 5 O at 2.09 to 2.22 Å, where La had 9 O at 2.46 to 2.82 Å (of which 4 O are now 3.02 to 3.63 Å away), and lies 0.8 Å off the site. At a charge of +1, it has 5 O at 2.01 to 2.36 Å, where La had 9 O at 2.46 to 2.82 Å (of which 4 O are now 2.86 to 3.28 Å away), and lies 0.6 Å off the site, and one O atom has moved 1.1 Å towards the defect's site, and two O have formed a bond of 1.46 Å. At a charge of 0 the defect has the localised hole. 50% of its orbital is on one O, with 30% in all on two more O nearby. The first O's 2 bonds to Ta, of 1.92 to 1.97 Å, lengthen by 0.06 Å, and its bond to La, of 2.85 Å, lengthens by 0.33 Å. The O moves 0.28 Å relative to those neighbours.", "The following capture's numbers are only for information, and aren't settled, since the energy of one of its two charges isn't. At a charge of 0 the defect can capture an electron from the conduction-band bottom, which frees 3.63 eV. The atoms then move, by 2.8 amu^½ Å in mass-weighted distance, and give 0.99 eV to phonons, so the emission peaks at 2.64 eV. Of that relaxation, 0.29 eV is the correction for the cell's size, mostly for the ions' polarisation beyond it. The motion and its forces are only those within the cell. By the forces that set off that motion, the phonons' mean energy is 55 meV, and so the Huang–Rhys factor is 18. That makes the band 0.55 eV wide at half its height in the cold, and 0.62 eV at 300 K. The two states' parabolas cross 1.8 eV up, which is the classical barrier to capture without light. Any error in HSE06's gap passes into these energies.", "These further numbers aren't settled. A state at a charge of +2 isn't counted, since this method can't put a further, loosely held hole on the same footing as the trapped first one. If it is counted, then by r²SCAN's own states, at +2, +1, 0 and −1, without the trapped one, (+2/−1) lies 0.76 eV above the valence-band top.", "A hole traps itself beside it by 0.66 eV, and in the perfect crystal by 0.54 eV, so the defect hardly binds it, and the energy and levels at a charge of 0 aren't counted.", "These numbers aren't settled, and are only for information. With the Fermi level at the valence-band top, the formation energy came out at 3.04 eV at a charge of 0. A localised carrier's energy is from an orbital of the distorted cell without it, and moves with its band edge from r²SCAN to HSE06. Counted from the valence-band top, the runs put the level (+1/0) at 0.66 eV and the level (0/−1) at 0.66 eV.", "O₂ is taken as no richer than at 1000 K and 1 bar, and all else is at 0 K. With the Fermi level less than 0.59 eV below the conduction-band bottom its energy is below zero, so it would form until it had pushed the Fermi level back.", "Another form of this crystal is 4 meV per atom lower, so this one may be unstable to a distortion that this supercell can't hold."]}, "run_times": {"this_property": ["Our DFT code, r²SCAN single point (52 atoms, 18 k-points): 13 s on 16 vCPUs (AMD EPYC).", "Our DFT code, HSE06 single point (52 atoms, 8 k-points): 3.9 min on 16 vCPUs (AMD EPYC).", "Our DFT code, r²SCAN single point with band energies (52 atoms, 32 k-points, bands at 4 k-points): 14 s on 16 vCPUs (AMD EPYC).", "Our DFT code, r²SCAN DFPT Γ-point phonons, permittivity and Born charges with their ground state (52 atoms, 18 k-points, further k-points of its own for the field's response): 5.3 min on 16 vCPUs (AMD EPYC).", "Our DFT code, r²SCAN DFPT Γ-point phonons with their ground state (52 atoms, 72 k-points): 11 min on 16 vCPUs (AMD EPYC).", "pydefect, finite-size charge corrections, 25 runs: 2 to 5 s each on 4 vCPUs, summing to 87 s.", "Its runs, timed or not, include those on the perfect crystal, and any on an element, but not those behind its hull of competing phases."]}}